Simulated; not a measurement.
{"formula": "ScZrMoO6", "space_group": "P4_2nm", "property": "surface energy and band edges", "of": {"face": "(1 0 2)", "terminations": ["O (out of MoO2), with Sc at 0.50 Å beneath it as cut", "O, with MoO (out of MoO2) at 0.45 Å, O at 0.87 Å and Zr at 0.96 Å beneath it as cut"]}, "method": {"name": "r²SCAN+U (U = 2.7 eV on Mo) on a slab", "program": "dft"}, "notes": ["The cut isn't flat, but goes round some atoms.", "The slab's two sides differ, so its energy and stress are their means, and any pair of numbers is in the order of the terminations.", "In the slab, the orbitals that have a U started from the crystal's own filling. The free atoms were slightly shaken. The outer ions' other fillings weren't searched, and one may lie lower.", "The slab is bare and stoichiometric. A learned potential (PET-OMat) chose its cut and starting positions, from which r²SCAN+U relaxed it, with its middle held.", "The remaining notes are on the crystal's structure and ground state.", "The gap in r²SCAN+U may be too narrow, but a U on Mo or W can also open a gap in a crystal that is really a metal.", "r²SCAN+U can choose the wrong magnetic order, or give one to a crystal that really has none.", "A U can give moments to a compound with one d electron that really has none, as it does the metal SrVO₃, and VO₂, whose ions really pair."], "caution": "Some of these results are doubtful; see the notes after them.", "structure": {"cell": {"a": 4.751, "c": 9.599}, "sites": [["Sc", "2a", 0, 0, 0], ["Zr", "2a", 0, 0, 0.3408], ["Mo", "2a", 0, 0, 0.6703], ["O", "4c", 0.1926, 0.1926, 0.8297], ["O", "4c", 0.1921, 0.1921, 0.509], ["O", "4c", 0.2143, 0.2143, 0.1713]], "relaxed_in": "r²SCAN+U (U = 2.7 eV on Mo)", "starting_structure": "a calculated one from the Alexandria database", "slab": {"atoms": 72, "thickness_A": 13.5, "surface_cell": {"a": 4.75, "b": 13.51, "gamma": 90.0}}}, "values": {"mean_surface_energy_J_per_m2": null, "ionisation_energy_eV": null, "electron_affinity_eV": null}, "ground_state": {"method": "r²SCAN+U", "program": "dft", "energy_above_hull_meV_per_atom": 57, "magnetic_order": "antiferromagnetic"}, "notes_on_the_results": {"notes": ["Those differ slightly, which adds to the error of any difference between the runs, and can by itself fail a check.", "The slab, or the cell that it's set against, may not have kept the crystal's state of spins and orbitals. So its figures are unreliable, and none is given as a value.", "The cut breaks 6.2 Mo–O (1.92 to 2.02 Å), 6.2 Sc–O (2.07 to 2.19 Å) and 3.1 Zr–O (2.07 to 2.17 Å) bonds per nm², for the two new faces together."], "on_the_method": {"known_error": "None applies, since it gives no value."}}, "run_times": {"this_property": ["The learned potential PET-OMat, first guess at the structure, which DFT may not use (36 atoms): 12 s on 4 vCPUs (AMD EPYC).", "The learned potential PET-OMat, screening and relaxations of candidate slabs, 4 runs: from 79 s (at most 96 atoms, 1 face) to 8.2 min (at most 200 atoms, 9 faces) on 16 vCPUs, summing to 15 min.", "r²SCAN+U relaxation in a fixed cell, 11 runs (spin-polarised): from 72 s (36 atoms, 40 k-points, 6 steps) to 21 min (144 atoms, 4 k-points, cell with vacuum, 8 steps) on 16 vCPUs, summing to 1.8 h.", "r²SCAN+U single point, 17 runs (spin-polarised): from 16 s (36 atoms, 48 k-points) to 11 min (216 atoms, 6 k-points, cell with vacuum) on 16 vCPUs, summing to 58 min.", "r²SCAN+U single point (108 atoms, 48 k-points, spin-polarised, cell with vacuum): 8.9 min on 32 vCPUs (AMD EPYC).", "r²SCAN+U single point with band energies, 4 runs (spin-polarised): from 26 s (36 atoms, 45 k-points, bands at 1 k-point) to 27 min (216 atoms, 6 k-points, bands at 14 k-points, cell with vacuum) on 16 vCPUs (Intel Xeon), summing to 60 min.", "HSE06 single point with band energies, 2 runs (36 atoms, 45 k-points, bands at 6 k-points, spin-polarised): 3.0 to 4.0 min each on 32 vCPUs (Intel Xeon).", "PBEsol+U single point, 2 runs (36 atoms, 12 k-points, spin-polarised): 19 to 43 s each on 4 vCPUs (AMD EPYC).", "PBEsol+U search for the lowest filling of the orbitals (36 atoms, 12 k-points, spin-polarised, light settings): 2.3 min on 4 vCPUs (AMD EPYC).", "HSE06 single point, 2 runs (144 atoms, 2 k-points, spin-polarised, cell with vacuum): 3.8 to 4.9 h each on 32 vCPUs (Intel Xeon).", "HSE06 single point, unfinished (72 atoms, 6 k-points, spin-polarised, cell with vacuum): 20 h on 16 vCPUs (Intel Xeon).", "r²SCAN+U single point (108 atoms, 10 k-points, spin-polarised, cell with vacuum): 70 min on 16 vCPUs (Intel Xeon).", "r²SCAN+U single point (108 atoms, 48 k-points, spin-polarised, cell with vacuum): 81 min on 32 vCPUs (Intel Xeon).", "Together these used 732 vCPU-hours.", "These runs were for 5 cuts of its faces together."]}}